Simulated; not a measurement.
{"material": "amorphous Hf₂P₂O₉ on 4H-SiC", "family": "amorphous insulators on GaN and silicon carbide", "design": {"channel": "4H-SiC", "host": "P", "guest": "Hf", "share": 0.5, "nitrogen": 0}, "what": "one cell of amorphous Hf₂P₂O₉", "formula": "Hf16O72P16", "method": "Quenched from the melt with the learned potential PET-MAD, which also gave the vibrations, and relaxed with its cell in r²SCAN (our DFT code). The gap with vibrations is from one snapshot, so its difference from the gap at rest is noisy. A gap is at Γ. It passes over one filled level for every 20 anions, and up to as many empty ones that are spread over fewer than ten atoms. The optical permittivity is from r²SCAN in VASP.", "check_against_measurements": {"summary": "Barriers for holes were compared with 18 photoemission values from three groups, mostly of simple oxides on GaN. A change of insulator within one group's values was 0.63 eV off, against 1.03 eV for predicting no change, but among the metal oxides alone it was hardly better than predicting no change. Barriers for electrons failed the same check (1.6 eV off, no better than no change), and oxynitrides, the interface's own dipole and the other properties are unchecked.", "properties": {"barrier for holes": {"bar": "missed, with an error in a change of 0.63 eV, where 0.5 was allowed and predicting no change gives 1.03", "least_change_taken_as_resolved": "0.65 eV"}}, "failed": {"barrier for electrons": "an error in a change of 1.63 eV, against a bar of 0.50 and 1.60 for predicting no change"}}, "known_limit": "Against 12 measured cases on GaN and SiC, ten of this method's conduction edges were within about 0.8 eV, as often high as low. MgO's was about 3 eV too low, and that of an oxide of Al and Ti 1.5 eV too high. So a change in the barrier for electrons between insulators was no better than predicting none.", "caveats": ["By our own rule, a cell is partly crystallised if its cations' strongest Bragg peak is over half a perfect crystal's. Glassy ones have 0.15 to 0.4 of it, and some lie between.", "The hybrid's gaps of these glasses can miss those of real films by about 2 eV either way. Silica's is 9.9 eV against a measured 8.9 (Afanas'ev and Stesmans, 2000), and MgO's barriers on GaN are 2.3 eV for holes and 0.1 for electrons, against a measured 1.2 and 2.8 (Supardan and colleagues, 2019)."], "quench_ps": 13.8, "partly_crystallised": false, "density_g_cm3": 4.939, "optical_permittivity_zz": 2.832, "gap_ev": {"r2scan": 5.051, "hse06": 6.263, "dielectric_dependent_pbe0": 8.085, "dielectric_dependent_pbe0_with_vibrations": 7.878}, "cations": {"Hf": {"anions_around": 6.188, "median_bond_angstrom": 2.076}, "P": {"anions_around": 4.0, "median_bond_angstrom": 1.528}}, "largest_force_left_ev_angstrom": 0.05, "structure_from_learned_potential": {"lattice_angstrom": [[11.478, 0.0, 0.0], [0.0, 11.478, 0.0], [0.0, 0.0, 11.478]], "sites_fractional": [["O", 0.2012, 0.3213, 0.2779], ["O", 0.5427, 0.6513, 0.411], ["P", 0.525, 0.7387, 0.5102], ["O", 0.7837, 0.6922, 0.7316], ["Hf", 0.8988, 0.3247, 0.7048], ["O", 0.1661, 0.9717, 0.3527], ["O", 0.5816, 0.4854, 0.2634], ["O", 0.7278, 0.1927, 0.1962], ["O", 0.9707, 0.7781, 0.4177], ["O", 0.3469, 0.1827, 0.1426], ["O", 0.7161, 0.9866, 0.2592], ["O", 0.8495, 0.4924, 0.7598], ["P", 0.9105, 0.2502, 0.0036], ["O", 0.3184, 0.0431, 0.5674], ["O", 0.2486, 0.6047, 0.9374], ["P", 0.0895, 0.0686, 0.3051], ["Hf", 0.815, 0.7405, 0.5412], ["O", 0.6318, 0.1399, 0.3881], ["P", 0.703, 0.7954, 0.0613], ["O", 0.6355, 0.7489, 0.582], ["P", 0.288, 0.6816, 0.2759], ["O", 0.3496, 0.7948, 0.2965], ["Hf", 0.9354, 0.0419, 0.8687], ["Hf", 0.2104, 0.4074, 0.6141], ["O", 0.5448, 0.3102, 0.8675], ["P", 0.6585, 0.1049, 0.2639], ["O", 0.2117, 0.449, 0.0876], ["O", 0.4439, 0.1982, 0.6581], ["O", 0.7873, 0.5822, 0.4558], ["O", 0.2458, 0.9825, 0.9683], ["O", 0.9864, 0.7607, 0.2121], ["O", 0.7693, 0.7034, 0.9765], ["O", 0.9229, 0.1163, 0.6764], ["Hf", 0.1937, 0.2671, 0.1005], ["O", 0.8058, 0.5141, 0.232], ["O", 0.2189, 0.5902, 0.5716], ["P", 0.2869, 0.6967, 0.6084], ["Hf", 0.656, 0.6153, 0.8452], ["O", 0.4819, 0.8584, 0.475], ["O", 0.0313, 0.2917, 0.0385], ["O", 0.1207, 0.1186, 0.1878], ["Hf", 0.8578, 0.8868, 0.283], ["Hf", 0.3881, 0.5809, 0.8303], ["O", 0.9011, 0.2444, 0.867], ["Hf", 0.8864, 0.4451, 0.3913], ["O", 0.8655, 0.3315, 0.5313], ["O", 0.0701, 0.6166, 0.0583], ["Hf", 0.6849, 0.6224, 0.3023], ["O", 0.7298, 0.0926, 0.5792], ["O", 0.0995, 0.0776, 0.8309], ["O", 0.1641, 0.7114, 0.3326], ["O", 0.7537, 0.7849, 0.3741], ["P", 0.5439, 0.3952, 0.9699], ["P", 0.822, 0.028, 0.6477], ["O", 0.9538, 0.6434, 0.6245], ["O", 0.8214, 0.3334, 0.0516], ["O", 0.6497, 0.4827, 0.963], ["O", 0.5148, 0.6904, 0.8809], ["O", 0.5604, 0.3307, 0.0842], ["P", 0.3242, 0.1404, 0.6589], ["O", 0.0532, 0.3848, 0.6951], ["O", 0.3113, 0.0772, 0.7801], ["O", 0.9756, 0.8865, 0.9343], ["P", 0.2223, 0.0795, 0.8895], ["Hf", 0.7004, 0.2593, 0.5065], ["O", 0.255, 0.8055, 0.5406], ["O", 0.432, 0.4674, 0.9656], ["O", 0.3471, 0.4397, 0.7262], ["O", 0.3748, 0.074, 0.3345], ["O", 0.7446, 0.3446, 0.3559], ["P", 0.4229, 0.16, 0.2462], ["O", 0.9636, 0.0236, 0.3076], ["Hf", 0.9493, 0.7404, 0.0069], ["Hf", 0.5264, 0.3539, 0.6958], ["O", 0.5362, 0.0961, 0.1988], ["Hf", 0.3242, 0.9337, 0.4305], ["O", 0.3371, 0.5714, 0.3249], ["Hf", 0.7045, 0.3711, 0.1839], ["O", 0.8239, 0.8435, 0.1131], ["O", 0.5602, 0.3739, 0.5116], ["O", 0.3254, 0.3875, 0.4866], ["P", 0.0965, 0.3071, 0.3559], ["O", 0.8554, 0.9155, 0.5793], ["O", 0.6325, 0.8823, 0.0027], ["P", 0.899, 0.6167, 0.7426], ["O", 0.0953, 0.1727, 0.3981], ["O", 0.8983, 0.1175, 0.0272], ["O", 0.2276, 0.2283, 0.6439], ["O", 0.2639, 0.6612, 0.1427], ["O", 0.6505, 0.7209, 0.1596], ["O", 0.6968, 0.3069, 0.6794], ["O", 0.9823, 0.327, 0.2901], ["Hf", 0.4486, 0.4303, 0.3844], ["O", 0.2345, 0.2041, 0.9417], ["O", 0.9676, 0.6536, 0.8495], ["P", 0.0294, 0.6999, 0.3258], ["O", 0.005, 0.5731, 0.337], ["O", 0.4257, 0.6739, 0.5815], ["O", 0.7924, 0.9877, 0.7737], ["O", 0.09, 0.384, 0.4632], ["O", 0.5555, 0.5217, 0.7414], ["O", 0.4566, 0.2763, 0.3022], ["P", 0.1957, 0.5748, 0.0532], ["O", 0.291, 0.7073, 0.7395]]}, "structure_after_r2scan": {"lattice_angstrom": [[11.709, 0.082, -0.02], [0.082, 11.121, 0.014], [-0.02, 0.014, 11.627]], "sites_fractional": [["O", 0.1963, 0.3239, 0.2725], ["O", 0.5406, 0.6382, 0.4175], ["P", 0.5211, 0.734, 0.5113], ["O", 0.7766, 0.693, 0.7335], ["Hf", 0.9106, 0.3216, 0.7016], ["O", 0.1649, 0.9615, 0.3507], ["O", 0.5846, 0.4854, 0.2627], ["O", 0.7211, 0.1909, 0.1965], ["O", 0.9712, 0.7801, 0.4145], ["O", 0.351, 0.1869, 0.1397], ["O", 0.7146, 0.9827, 0.2644], ["O", 0.8502, 0.4869, 0.7599], ["P", 0.9151, 0.2545, 0.0048], ["O", 0.3272, 0.0424, 0.5658], ["O", 0.2472, 0.6102, 0.9345], ["P", 0.0916, 0.0629, 0.3022], ["Hf", 0.8082, 0.738, 0.5442], ["O", 0.6303, 0.1417, 0.39], ["P", 0.7021, 0.8003, 0.0669], ["O", 0.6301, 0.7466, 0.5812], ["P", 0.283, 0.6834, 0.2702], ["O", 0.3428, 0.7994, 0.2911], ["Hf", 0.9393, 0.0427, 0.8694], ["Hf", 0.2161, 0.4077, 0.6103], ["O", 0.5488, 0.3109, 0.868], ["P", 0.6544, 0.1035, 0.2676], ["O", 0.2173, 0.4471, 0.0803], ["O", 0.4443, 0.1957, 0.6678], ["O", 0.7844, 0.579, 0.4584], ["O", 0.2476, 0.9621, 0.9599], ["O", 0.9875, 0.76, 0.211], ["O", 0.7634, 0.7055, 0.9802], ["O", 0.9258, 0.1175, 0.6772], ["Hf", 0.1944, 0.2628, 0.0985], ["O", 0.8039, 0.5197, 0.2331], ["O", 0.2167, 0.5943, 0.5717], ["P", 0.2856, 0.7012, 0.6079], ["Hf", 0.6481, 0.6275, 0.8483], ["O", 0.4791, 0.8549, 0.4677], ["O", 0.0323, 0.2967, 0.0421], ["O", 0.1254, 0.1115, 0.1859], ["Hf", 0.8596, 0.8862, 0.2851], ["Hf", 0.3862, 0.5861, 0.8306], ["O", 0.9094, 0.2496, 0.8693], ["Hf", 0.8857, 0.4423, 0.3915], ["O", 0.8655, 0.3329, 0.5332], ["O", 0.0705, 0.6138, 0.0532], ["Hf", 0.6837, 0.6243, 0.3059], ["O", 0.7362, 0.0918, 0.58], ["O", 0.1009, 0.0669, 0.8291], ["O", 0.1625, 0.7061, 0.3303], ["O", 0.7551, 0.7865, 0.3788], ["P", 0.5455, 0.3976, 0.9694], ["P", 0.8266, 0.0273, 0.6504], ["O", 0.9455, 0.645, 0.6296], ["O", 0.8238, 0.3367, 0.0526], ["O", 0.6463, 0.49, 0.9635], ["O", 0.5072, 0.7026, 0.879], ["O", 0.5647, 0.3314, 0.0822], ["P", 0.3282, 0.136, 0.6617], ["O", 0.0581, 0.3852, 0.6892], ["O", 0.3093, 0.0672, 0.7783], ["O", 0.9734, 0.8852, 0.9422], ["P", 0.2221, 0.0656, 0.8865], ["Hf", 0.7019, 0.2621, 0.5073], ["O", 0.255, 0.811, 0.5372], ["O", 0.4337, 0.4704, 0.9646], ["O", 0.3478, 0.445, 0.7235], ["O", 0.3685, 0.0802, 0.3319], ["O", 0.7476, 0.3437, 0.3551], ["P", 0.4224, 0.1642, 0.2451], ["O", 0.9662, 0.0242, 0.3029], ["Hf", 0.9431, 0.7362, 0.0112], ["Hf", 0.5306, 0.3539, 0.6973], ["O", 0.5338, 0.0921, 0.2055], ["Hf", 0.3236, 0.9357, 0.4263], ["O", 0.3375, 0.571, 0.3162], ["Hf", 0.7047, 0.3727, 0.1822], ["O", 0.8229, 0.8423, 0.1181], ["O", 0.5603, 0.3746, 0.5132], ["O", 0.33, 0.3914, 0.485], ["P", 0.0981, 0.3068, 0.3539], ["O", 0.8604, 0.9118, 0.5836], ["O", 0.6345, 0.8933, 0.0102], ["P", 0.8914, 0.6165, 0.7457], ["O", 0.1022, 0.1681, 0.3945], ["O", 0.9037, 0.1175, 0.0271], ["O", 0.2319, 0.2265, 0.6452], ["O", 0.2577, 0.6654, 0.1389], ["O", 0.6496, 0.7255, 0.1642], ["O", 0.6946, 0.3059, 0.6776], ["O", 0.9824, 0.3228, 0.2936], ["Hf", 0.4523, 0.4382, 0.3873], ["O", 0.2305, 0.1918, 0.943], ["O", 0.9561, 0.6541, 0.8524], ["P", 0.0299, 0.6994, 0.3247], ["O", 0.0031, 0.5698, 0.3372], ["O", 0.4222, 0.6728, 0.5821], ["O", 0.7986, 0.9879, 0.7751], ["O", 0.096, 0.3818, 0.462], ["O", 0.5538, 0.5262, 0.7464], ["O", 0.4571, 0.2827, 0.2992], ["P", 0.1958, 0.5768, 0.048], ["O", 0.29, 0.7154, 0.7365]]}, "run_times": ["r²SCAN and HSE06 on the channel's crystal in our DFT code (8 atoms): 8 s on 16 vCPUs (Intel Xeon).", "melt, quench and vibrations of the glass with PET-MAD, 6 runs (104 atoms): 1,494 to 1,848 s each on 4 vCPUs (AMD EPYC).", "r²SCAN relaxation of the glass in our DFT code, 6 runs (104 atoms): 165 to 645 s each on 16 vCPUs (AMD EPYC, Intel Xeon).", "levels of the glass in our DFT code, once with HSE06 and twice with dielectric-dependent PBE0, 6 runs (104 atoms): 415 to 674 s each on 16 vCPUs (AMD EPYC, Intel Xeon).", "melt and quench of the insulator on the channel with PET-MAD, 10 runs (284 atoms): 858 to 2,863 s each on 16 vCPUs (AMD EPYC, Intel Xeon).", "r²SCAN relaxation of the stack in our DFT code, 10 runs (380 atoms): 265 to 734 s each on 16 vCPUs (AMD EPYC, Intel Xeon)."]}